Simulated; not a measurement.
{"material": "amorphous SiO₂/largely crystalline HfO₂ with an oxide layer of 50% C and 50% Ca", "family": "dipole layers between amorphous silica and largely crystalline hafnia", "design": {"dopant": "C", "codopant": "Ca", "share": 50}, "added_cations_1e14_per_cm2": {"C": 3.63, "Ca": 3.63}, "method": "Learned potentials made this structure. NEP89 quenched the two films, and PET-MAD relaxed them, and then, with every mass set to 25 u, melted the middle of the stack at 5000 K, held it at 3200 K for 4.5 ps, cooled it to 1400 K in 9 ps and then to 100 K, and relaxed it. r²SCAN at 500 eV (PAW, Γ point, dipole correction) then relaxed it for up to 12 steps, towards 0.12 eV/Å. Atoms tagged 0 stayed where the potentials put them, and those tagged 2 moved as one body. The undoped stacks' and crystalline oxides' values were calculated beforehand in the DFT code, with the same PAW files. A threshold shift is the vacuum step of a blank, which is the same stack with a layer of HfO₂, less this stack's. In trials with C alone, no chain of bonds joined the silica to the hafnia in 12 of 16 cells. The shift of such a cell is that of two separate faces with the oxide between them, and not of a bonded gate stack. About half of the carbon was free CO₂.", "check_against_measurements": "This method missed its check: for six elements, differences between mean shifts were 0.32 V off, where 0.25 was allowed and predicting no change gives 0.44. That supports a large change's direction, and not its size. The other quantities are unchecked. No measured shift was compared for C. No measured shift was compared for Ca.", "limits": "There is no silicon channel, gate metal or fixed charge, and the layer was put at the interface by hand. The potentials have no explicit long-range electrostatics. PET-MAD's energies favour large dipoles more than r²SCAN's do, so it probably exaggerates differences between layers. The slab's free faces can set its gap. The melt's height is fixed by an assumed volume for each oxide, which the added thickness mostly repeats.", "note": "This is one small glass. Its step scatters from glass to glass by 0.6 to 1.2 V, depending on the layer, so only the mean of many is a prediction. A state's shares are as the DFT code divides it among the atoms, and another division would give other shares.", "zero_of_the_shifts": "The blank only adds HfO₂ to HfO₂, which should shift nothing, yet its vacuum step lies 0.26 ± 0.05 V from that of the stack with no layer, for an unknown cause. So the zero of these shifts is unsure by about that much, and those from the blank were mostly more negative than the measured ones.", "threshold_shift_of_all_cells_V": {"mean": -0.777, "standard_error": 0.092, "cells": 124, "mean_from_the_stack_with_no_layer": -0.517}, "r2SCAN": {"vacuum_step_hafnia_less_silica_eV": -1.342, "slab_gap_eV": 4.386, "highest_filled_state_shares": {"O": 0.94, "Si": 0.04, "Hf": 0.01, "C": 0.0, "Ca": 0.01}, "lowest_empty_state_shares": {"O": 0.42, "Si": 0.0, "Hf": 0.58, "C": 0.0, "Ca": 0.0}, "threshold_shift_V": -0.276, "largest_force_left_eV_per_angstrom": 0.378, "dopants": {"C": {"effective_coordination_number": 2.72, "oxygen_bond_angstrom": 1.25, "share_of_its_oxygens_on_Si": 0.09, "share_of_its_oxygens_on_Hf": 0.64}, "Ca": {"effective_coordination_number": 4.35, "oxygen_bond_angstrom": 2.305, "share_of_its_oxygens_on_Si": 0.5, "share_of_its_oxygens_on_Hf": 0.33}}, "Si_O_Si_bridges": 45, "oxygens_on_one_Si": 6, "O_O_bonds": 0}, "structure_from_the_learned_potentials": {"cell_angstrom": [10.5, 10.5, 29.0], "elements": "O O O O Si O Si O O O O O Si O O Si Si Si O Si Si O O O Si O Si O O Si O O O Si O O O O O Si Si O O Si O O O O O Si Si O O O O O O Si Si O Si O O O Si Si O O Si O O Si O O Hf Hf O O O O O O O O O Hf Hf O Hf O Hf Hf Hf Hf O O Hf O Hf O O O O O O O O Hf Hf O Hf Hf Hf O O O Hf O O O O O O Hf O Hf O O O O O O Hf Hf O O O Hf O O O O Hf Hf C O O O O O C O Ca O C O Ca Ca O O Ca O C O", "tags": "10110000110111101011100100001110110111110001000101110100000011100101001011211212112221121211122221221211121222221122222121121111121221211112221211111111111111111111", "positions_angstrom": [[2.432, 9.878, 11.816], [8.443, 6.073, 7.587], [6.371, 5.212, 12.075], [4.985, 10.432, 11.292], [9.724, 2.888, 8.068], [2.887, 0.908, 7.773], [4.263, 3.494, 6.741], [10.034, 6.24, 5.577], [0.752, 9.42, 9.829], [4.802, 3.556, 15.015], [4.219, 4.968, 6.074], [10.179, 6.535, 9.935], [3.747, 1.714, 8.916], [5.118, 6.776, 10.211], [1.153, 5.428, 12.024], [7.697, 0.242, 5.598], [9.715, 0.864, 13.53], [8.454, 5.959, 5.954], [7.04, 1.581, 10.982], [2.778, 5.144, 11.827], [5.366, 6.641, 11.841], [3.634, 6.554, 7.936], [2.22, 6.694, 5.771], [9.564, 1.265, 11.925], [1.938, 1.7, 6.686], [7.77, 4.581, 5.364], [6.352, 8.117, 5.858], [4.83, 7.526, 5.714], [7.853, 5.459, 9.936], [6.052, 0.493, 10.244], [8.461, 3.6, 11.63], [3.028, 2.708, 5.985], [8.916, 8.74, 8.682], [9.144, 5.678, 8.981], [8.655, 2.882, 6.881], [9.155, 2.08, 9.405], [2.714, 7.825, 10.116], [3.863, 6.275, 12.425], [3.135, 1.548, 10.413], [8.61, 2.114, 10.946], [7.491, 9.409, 8.241], [9.236, 10.458, 5.155], [0.541, 7.594, 7.672], [1.692, 8.751, 10.954], [6.641, 9.567, 5.126], [3.904, 3.24, 8.333], [10.012, 4.357, 8.703], [6.896, 9.775, 9.671], [6.643, 8.289, 7.441], [3.635, 6.6, 9.555], [7.904, 5.112, 11.505], [0.578, 1.331, 14.248], [7.672, 0.173, 7.232], [0.654, 7.918, 11.921], [0.144, 10.117, 7.439], [0.609, 8.67, 5.271], [5.844, 3.1, 6.57], [0.024, 8.908, 8.52], [0.727, 7.261, 6.072], [7.322, 1.73, 5.046], [0.022, 6.471, 11.535], [3.142, 3.805, 12.564], [2.996, 5.243, 10.198], [1.306, 0.767, 5.514], [0.179, 10.134, 5.809], [3.536, 0.572, 11.711], [0.671, 2.4, 7.487], [9.026, 6.139, 12.228], [3.73, 6.478, 6.338], [7.495, 7.1, 5.312], [5.277, 1.166, 8.994], [7.357, 3.101, 5.952], [10.146, 5.348, 20.318], [2.664, 3.808, 18.371], [7.385, 7.136, 23.526], [1.188, 3.635, 19.828], [7.43, 9.145, 19.864], [8.533, 1.887, 23.954], [5.247, 7.083, 18.499], [8.859, 3.638, 22.141], [7.745, 3.675, 18.197], [0.112, 8.846, 20.258], [3.282, 5.383, 23.951], [0.885, 3.634, 21.948], [0.846, 8.886, 23.906], [0.892, 0.161, 19.753], [5.886, 4.445, 16.26], [8.534, 8.885, 23.954], [3.669, 5.53, 18.823], [6.134, 3.639, 21.941], [3.998, 8.844, 18.334], [3.573, 1.922, 18.281], [0.914, 7.015, 19.758], [7.385, 3.637, 23.527], [3.288, 8.89, 23.95], [6.092, 8.888, 23.895], [4.724, 8.889, 22.421], [10.194, 1.929, 20.283], [9.976, 8.887, 22.432], [3.288, 1.887, 23.95], [7.495, 1.715, 19.695], [3.604, 3.637, 22.133], [4.189, 8.012, 16.322], [0.041, 6.535, 18.08], [2.707, 1.604, 16.586], [3.609, 7.137, 22.141], [2.178, 5.39, 20.214], [4.724, 1.889, 22.42], [7.388, 0.135, 23.527], [0.844, 1.888, 23.909], [9.976, 1.888, 22.433], [2.138, 3.635, 23.531], [6.196, 0.176, 19.869], [7.964, 7.959, 16.022], [8.857, 7.14, 22.136], [6.088, 5.388, 23.898], [2.138, 7.137, 23.531], [6.135, 7.135, 21.939], [0.887, 7.14, 21.947], [4.945, 5.16, 20.306], [3.608, 0.14, 22.134], [2.372, 10.027, 18.511], [5.006, 0.206, 18.196], [2.143, 0.136, 23.532], [5.152, 3.67, 18.025], [6.617, 7.348, 19.873], [3.938, 5.78, 16.676], [10.237, 0.454, 18.146], [4.982, 1.998, 20.232], [0.84, 5.391, 23.899], [4.848, 8.95, 20.247], [8.53, 5.39, 23.95], [4.722, 5.386, 22.423], [8.998, 5.326, 18.549], [6.092, 1.89, 23.894], [2.2, 1.808, 19.785], [7.485, 5.474, 19.953], [6.351, 3.625, 19.769], [7.421, 3.296, 15.449], [8.861, 0.137, 22.141], [0.886, 0.136, 21.951], [6.136, 0.136, 21.941], [9.071, 2.066, 18.48], [9.972, 5.39, 22.426], [0.714, 7.522, 15.286], [8.828, 1.787, 16.329], [8.021, 7.302, 18.154], [8.464, 1.927, 14.128], [10.309, 3.658, 18.308], [0.154, 6.619, 14.842], [8.248, 2.339, 15.342], [2.68, 7.371, 18.81], [2.586, 2.578, 14.471], [5.592, 6.464, 15.466], [4.564, 6.81, 16.138], [1.281, 8.442, 15.714], [5.266, 3.093, 12.903], [7.93, 8.147, 13.751], [9.268, 9.876, 13.823], [7.886, 5.777, 16.598], [0.928, 0.286, 16.254], [6.193, 7.775, 12.522], [7.921, 7.07, 16.867], [3.787, 1.317, 13.08]]}, "structure_after_r2SCAN": {"cell_angstrom": [10.5, 10.5, 29.0], "elements": "O O O O Si O Si O O O O O Si O O Si Si Si O Si Si O O O Si O Si O O Si O O O Si O O O O O Si Si O O Si O O O O O Si Si O O O O O O Si Si O Si O O O Si Si O O Si O O Si O O Hf Hf O O O O O O O O O Hf Hf O Hf O Hf Hf Hf Hf O O Hf O Hf O O O O O O O O Hf Hf O Hf Hf Hf O O O Hf O O O O O O Hf O Hf O O O O O O Hf Hf O O O Hf O O O O Hf Hf C O O O O O C O Ca O C O Ca Ca O O Ca O C O", "tags": "10110000110111101011100100001110110111110001000101110100000011100101001011211212112221121211122221221211121222221122222121121111121221211112221211111111111111111111", "positions_angstrom": [[2.399, 9.858, 11.815], [8.443, 6.073, 7.587], [6.358, 5.143, 12.045], [4.95, 10.421, 11.277], [9.724, 2.888, 8.068], [2.887, 0.908, 7.773], [4.263, 3.494, 6.741], [10.034, 6.24, 5.577], [0.749, 9.413, 9.828], [4.353, 3.447, 15.044], [4.219, 4.968, 6.074], [10.158, 6.536, 9.927], [3.728, 1.714, 8.911], [5.098, 6.712, 10.188], [1.135, 5.432, 12.02], [7.697, 0.242, 5.598], [9.452, 0.924, 13.419], [8.454, 5.959, 5.954], [6.936, 1.642, 10.884], [2.748, 5.102, 11.788], [5.358, 6.563, 11.812], [3.634, 6.554, 7.936], [2.22, 6.694, 5.771], [9.36, 1.088, 11.798], [1.938, 1.7, 6.686], [7.77, 4.581, 5.364], [6.352, 8.117, 5.858], [4.83, 7.526, 5.714], [7.834, 5.433, 9.918], [5.998, 0.482, 10.211], [8.496, 3.564, 11.571], [3.028, 2.708, 5.985], [8.914, 8.744, 8.687], [9.132, 5.669, 8.978], [8.655, 2.882, 6.881], [9.124, 2.056, 9.355], [2.697, 7.803, 10.137], [3.863, 6.192, 12.399], [3.115, 1.534, 10.402], [8.517, 2.091, 10.86], [7.491, 9.409, 8.241], [9.236, 10.458, 5.155], [0.541, 7.594, 7.672], [1.666, 8.729, 10.96], [6.641, 9.567, 5.126], [3.904, 3.24, 8.333], [10.012, 4.357, 8.703], [6.886, 9.779, 9.671], [6.643, 8.289, 7.441], [3.606, 6.577, 9.549], [7.892, 5.06, 11.481], [0.187, 1.645, 14.113], [7.672, 0.173, 7.232], [0.598, 7.915, 11.916], [0.144, 10.117, 7.439], [0.609, 8.67, 5.271], [5.844, 3.1, 6.57], [0.024, 8.908, 8.52], [0.727, 7.261, 6.072], [7.322, 1.73, 5.046], [-0.002, 6.453, 11.523], [3.072, 3.734, 12.474], [2.934, 5.226, 10.159], [1.306, 0.767, 5.514], [0.179, 10.134, 5.809], [3.498, 0.554, 11.704], [0.671, 2.4, 7.487], [9.004, 6.096, 12.202], [3.73, 6.478, 6.338], [7.495, 7.1, 5.312], [5.231, 1.115, 8.944], [7.357, 3.101, 5.952], [9.311, 5.337, 20.087], [1.847, 3.725, 18.199], [6.548, 7.116, 23.304], [0.359, 3.618, 19.617], [6.627, 9.073, 19.608], [7.696, 1.867, 23.732], [4.356, 7.031, 18.323], [8.022, 3.618, 21.919], [6.886, 3.675, 17.815], [-0.72, 8.847, 20.046], [2.445, 5.363, 23.729], [0.048, 3.614, 21.726], [0.009, 8.866, 23.684], [0.063, 0.16, 19.55], [5.472, 4.361, 16.227], [7.697, 8.865, 23.732], [2.818, 5.497, 18.581], [5.296, 3.619, 21.719], [3.188, 8.83, 18.115], [2.75, 1.819, 18.172], [0.086, 7.024, 19.557], [6.548, 3.617, 23.305], [2.451, 8.87, 23.728], [5.255, 8.868, 23.673], [3.887, 8.869, 22.199], [9.33, 1.912, 20.046], [9.139, 8.867, 22.21], [2.45, 1.867, 23.728], [6.665, 1.716, 19.38], [2.767, 3.617, 21.911], [3.42, 8.012, 16.15], [-0.833, 6.6, 17.877], [2.055, 1.543, 16.415], [2.772, 7.117, 21.919], [1.333, 5.377, 19.972], [3.887, 1.869, 22.198], [6.551, 0.116, 23.305], [0.006, 1.868, 23.687], [9.139, 1.868, 22.211], [1.301, 3.615, 23.309], [5.421, 0.127, 19.648], [7.348, 7.953, 15.751], [8.02, 7.12, 21.914], [5.251, 5.368, 23.676], [1.301, 7.117, 23.31], [5.298, 7.115, 21.717], [0.05, 7.12, 21.725], [4.11, 5.15, 20.105], [2.771, 0.12, 21.912], [1.642, 10.12, 18.396], [4.244, 0.159, 17.999], [1.306, 0.116, 23.31], [4.351, 3.782, 17.87], [5.762, 7.295, 19.645], [2.807, 5.881, 16.471], [9.461, 0.453, 17.905], [4.169, 1.967, 20.015], [0.003, 5.371, 23.677], [4.06, 8.923, 20.033], [7.693, 5.37, 23.728], [3.884, 5.366, 22.201], [8.209, 5.317, 18.308], [5.255, 1.87, 23.672], [1.352, 1.804, 19.675], [6.673, 5.417, 19.705], [5.509, 3.621, 19.564], [6.915, 3.31, 14.965], [8.024, 0.117, 21.919], [0.049, 0.116, 21.73], [5.298, 0.116, 21.719], [8.28, 2.041, 18.212], [9.135, 5.37, 22.204], [0.048, 7.578, 15.494], [8.249, 1.844, 16.04], [7.03, 7.151, 17.811], [8.012, 1.818, 13.828], [9.473, 3.648, 18.086], [-0.459, 6.78, 14.832], [7.734, 2.339, 14.991], [1.836, 7.412, 18.65], [2.299, 2.553, 14.345], [4.794, 6.311, 15.63], [3.672, 6.745, 16.067], [0.566, 8.43, 16.088], [5.16, 3.042, 13.013], [7.956, 8.157, 13.585], [9.267, 9.946, 13.992], [7.347, 5.74, 16.188], [0.207, 0.338, 16.002], [6.2, 7.71, 12.458], [7.211, 7.015, 16.527], [3.705, 1.28, 13.084]]}, "run_times": ["melt and quench of 2 cells with the learned potential PET-MAD, 64 runs (164 atoms): 2,156 to 4,932 s each on 4 vCPUs (AMD EPYC, Intel Xeon).", "r²SCAN relaxation, 125 runs (164 atoms): 141 to 1,114 s each on 16 vCPUs (AMD EPYC, Intel Xeon).", "HSE06 single point, 4 runs (164 atoms): 451 to 696 s each on 16 vCPUs (AMD EPYC)."]}